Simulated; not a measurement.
{"formula": "BaCu2Sn", "space_group": "P6_3/mmc", "property": "plasma frequency and Fermi velocity", "method": {"name": "r²SCAN", "program": "The DFT code and BoltzTraP2 26.3.1", "known_error": "In our tests on 28 metals, its plasma frequencies missed the measured ones by 13% in the median and were mostly too high, most of all in the magnets Fe and FeSn, at 1.7 and 2.6 times the measured."}, "notes": ["BoltzTraP2 interpolated the bands from 3720 irreducible k-points. The sums over the Fermi surface are at 300 K, without spin–orbit coupling. The plasma frequency is Drude's, unscreened. All electrons are taken to have one mean free path λ, which isn't calculated. Correlations that make electrons heavier are left out."], "structure": {"cell": {"a": 4.498, "c": 11.341}, "sites": [["Ba", "2c", "1/3", "2/3", 0.25], ["Cu", "4f", "1/3", "2/3", 0.5315], ["Sn", "2a", 0, 0, 0]], "relaxed_in": "r²SCAN", "starting_structure": "a calculated one from the Alexandria database"}, "values": {"plasma_frequency_eV": 3.96, "rms_fermi_velocity_1e5_m_per_s": 6.46, "resistivity_times_mean_free_path_1e-16_ohm_m2": 22.1, "lowest_plasma_frequency_eV": 2.59, "highest_plasma_frequency_eV": 4.5, "resistivity_times_mean_free_path_along_best_axis_1e-16_ohm_m2": 18.5, "resistivity_times_mean_free_path_along_worst_axis_1e-16_ohm_m2": 36.1}, "ground_state": {"method": "r²SCAN", "program": "dft", "energy_above_hull_meV_per_atom": 138, "magnetic_order": "none"}, "notes_on_the_results": {"notes": ["The plasma frequency is 4.50 eV in the ab plane and 2.59 along c, with a root mean square of 3.96. On their own k-mesh, these sums have 0.36 states per eV and atom at the Fermi level.", "The resistivity times λ is 18.5 × 10⁻¹⁶ Ω m² in the ab plane and 36.1 along c, with a harmonic mean of 22.1."]}, "run_times": {"this_property": ["r²SCAN single point with band energies, 2 runs (8 atoms, 324 k-points): 23 s (bands at 48 k-points) and 39 s (bands at 108 k-points) on 4 vCPUs (Intel Xeon).", "r²SCAN single point with band energies, 12 runs (8 atoms, 324 k-points): from 7 s (bands at 320 k-points) to 52 s (bands at 1,240 k-points) on 16 vCPUs, summing to 4.5 min.", "BoltzTraP2, band interpolation and Boltzmann transport, 5 runs (8 atoms, 7 bands): from 7 s (240 irreducible k-points) to 27 s (1,449 irreducible k-points) on 4 vCPUs (AMD EPYC), summing to 65 s.", "BoltzTraP2, band interpolation and Boltzmann transport (8 atoms, 7 bands, 3,720 irreducible k-points): 1.9 min on 32 vCPUs (AMD EPYC).", "Together these used 2.4 vCPU-hours."]}}